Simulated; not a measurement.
{"formula": "V3PdAu", "space_group": "I4mm", "property": "magnetic ordering temperature, exchange couplings and magnons", "method": {"name": "r²SCAN linear response, with a classical Monte Carlo", "program": "The DFT code and UppASD 6.0.2"}, "notes": ["The spins are turned slightly, with all the electrons free to relax, and the energy is mapped on E = −Σ J e·e over pairs of unit vectors, so a positive J favours parallel spins.", "The Curie–Weiss temperature is much rougher than an ordering temperature, and can have the wrong sign where couplings compete.", "A coupling's neighbours are the number of such pairs that an atom of its first site has, on average.", "An element's sites are numbered as they come in the structure.", "The values leave out spin–orbit coupling."], "caution": "Some of these results are doubtful; see the notes after them.", "values": {"neel_temperature_K": 522, "mean_field_temperature_K": 848, "curie_weiss_temperature_K": -147, "model_keeps_the_order": true, "magnon_bandwidth_meV": 489, "fastest_magnon_speed_km_per_s": 92, "mean_spins_by_hirshfeld_partitioning_μB": {"V1": 1.43, "V2": 1.26}, "chief_couplings": [{"pair": "V1–V2", "distance_Å": 2.81, "neighbours": 1, "spins": "opposed", "J_meV": -23.4}, {"pair": "V1–V2", "distance_Å": 4.15, "neighbours": 4, "spins": "parallel", "J_meV": 29.4}, {"pair": "V1–V2", "distance_Å": 5.45, "neighbours": 4, "spins": "half opposed", "J_meV": -2.9}, {"pair": "V1–V2", "distance_Å": 7.39, "neighbours": 8, "spins": "parallel", "J_meV": -4.5}, {"pair": "V1–V1", "distance_Å": 3.06, "neighbours": 4, "spins": "opposed", "J_meV": -10.9}, {"pair": "V1–V1", "distance_Å": 6.11, "neighbours": 4, "spins": "parallel", "J_meV": -11.3}, {"pair": "V1–V1", "distance_Å": 6.83, "neighbours": 8, "spins": "opposed", "J_meV": -8.1}, {"pair": "V2–V2", "distance_Å": 3.06, "neighbours": 4, "spins": "opposed", "J_meV": -14.6}]}, "structure": {"cell": {"a": 3.056, "c": 15.635}, "sites": [["V", "2a", 0, 0, 0], ["V", "2a", 0, 0, 0.1799], ["V", "2a", 0, 0, 0.5888], ["Pd", "2a", 0, 0, 0.775], ["Au", "2a", 0, 0, 0.3945]], "relaxed_in": "r²SCAN", "starting_structure": "a calculated one from the Open Quantum Materials Database"}, "ground_state": {"method": "r²SCAN", "program": "dft", "energy_above_hull_meV_per_atom": 0, "magnetic_order": "antiferromagnetic"}, "notes_on_the_results": {"notes": ["The state that began with all its spins parallel has lost its moments, and lies 35 meV per spin above this order in r²SCAN, which is far less than parallel spins do in the model. So its spins don't follow the model, and none of these values can be relied on.", "In this calculation it is a metal. The spins of V1 and V2 are given the atoms' own moments, by Hirshfeld's partitioning, since the DFT code's figure for the moment that turns with each is much smaller, or of the other sign. The magnons depend on that choice, and are rough.", "All of one atom's couplings add up to: V1 +216, V2 +214 meV. In such a sum each counts as positive where it favours this order. The model fades them out between 12 and 24 Å, and each sum is of the faded ones, though the chief couplings are given whole. In the model, parallel spins lie 128 meV per spin above this order, with the structure held.", "This order isn't quite stable in the model, but cooling it in UppASD finds nothing that is lower by a thousandth of its energy. But the DFT code, with all the couplings that its k-mesh gives and none faded out, warned that the order is unstable. So it is doubtful that the order holds, though the model keeps it.", "In one direction its order has next to no stiffness, since its layers or chains are hardly coupled or since couplings cancel, and a lone layer or chain of such spins never quite orders. So the Monte Carlo's figure is only an estimate: the temperature at which the order spreads across the finite sample that was simulated, or across one of its layers. Whether and where the real crystal orders would depend on its anisotropy and on quantum fluctuations, which are left out. Couplings that oppose this order cancel 39% of those that favour it. The Monte Carlo's figure is sensitive to errors in that share.", "The magnons are from linear spin-wave theory without anisotropy. The long waves' speed in the slowest direction couldn't be settled. The higher magnons would be broadened by the electrons' spin flips.", "The response is on a k-mesh of 768 points, with a smearing of 0.1 eV.", "A metal's distant couplings converge slowly. In our test on 142 metals of up to 16 atoms, by the force theorem, a k-mesh 1.5 times as fine, with the couplings faded out by 36 Å, changed the mean-field temperature by a median 1%. It changed those stiffnesses and magnon speeds that we would give as values by a median 3%, and one in ten by over 14%, and it reversed the order's stability against small turns in 9 of the metals.", "The remaining notes are on the crystal's structure and ground state.", "Only some starts reach its moments, and DFT often gives such a metal moments that the real one lacks, so this one's may not be real."]}, "run_times": {"this_property": ["r²SCAN single point (10 atoms, 100 k-points, spin-polarised, light settings): 12 s on 4 vCPUs (AMD EPYC).", "r²SCAN single point with exchange couplings (10 atoms, 768 k-points, spin-polarised): 52 min on 16 vCPUs (Intel Xeon).", "UppASD, classical Heisenberg Monte Carlo temperature scan with the model's ground state and spin waves (4 spins and 3,154 couplings per cell, supercells of some thousands of spins): 21 min on 4 vCPUs (Intel Xeon).", "Together these used 15 vCPU-hours."]}}